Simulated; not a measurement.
{"formula": "TlBaMoF6", "space_group": "P-31c", "property": "refractive index and optical absorption", "method": {"name": "r²SCAN+U by independent particles, moved to HSE06's gap, without excitons, local fields, phonons or spin–orbit coupling", "program": "dft", "known_error": "We have no test on magnets, and in our tests on 54 other crystals with direct gaps over 1.2 eV, it missed the refractive index measured below the gap by 3% on average."}, "notes": ["In a magnet one shift for all transitions is crude, and those within an ion's own shell, which colour many such crystals, are missing. With Tl, spin–orbit coupling could lower the edge by anything from almost nothing to about 1.2 eV, and no value from this spectrum is corrected for that. If p, d or f levels of Tl form a band edge, spin–orbit coupling mixes them, which can brighten a weak or forbidden transition, though not one that parity forbids, and can shrink the spread between polarisations.", "Spin–orbit coupling, which is left out, may change the gap and this spectrum.", "The onsets share the error of HSE06's gap. In our one test on a magnet of a 4d or 5d metal HSE06's gap was about 2 eV wider than the measured one, and in 44 magnetic insulators of 3d metals it missed by 0.7 eV on average.", "The remaining notes are on the crystal's structure and ground state.", "The gap in r²SCAN+U may be too narrow, but a U on Mo or W can also open a gap in a crystal that is really a metal.", "r²SCAN+U can choose the wrong magnetic order, or give one to a crystal that really has none."], "caution": "The crystal's structure or ground state is in some doubt; see the notes after the results.", "structure": {"cell": {"a": 6.678, "c": 8.389}, "sites": [["Tl", "2b", 0, 0, 0], ["Ba", "2c", "1/3", "2/3", 0.25], ["Mo", "2d", "2/3", "1/3", 0.25], ["F", "12i", 0.0636, 0.4029, 0.625]], "relaxed_in": "r²SCAN+U (U = 2.7 eV on Mo)", "starting_structure": "a calculated one from the Alexandria database"}, "values": {"refractive_index_at_long_wavelengths": 1.7, "electronic_permittivity": 2.88, "refractive_index_at_589_nm": 1.73, "refractive_index_at_589_nm_by_polarisation": {"across c": 1.73, "along c": 1.74}, "birefringence_at_long_wavelengths": 0.004, "birefringence_at_589_nm": 0.007, "abbe_number": 25, "onset_of_direct_absorption_at_1_per_μm_eV": 3.21, "onset_above_band_gap_eV": 0.4, "onset_of_direct_absorption_at_10_per_μm_eV": 4.66, "direct_absorption_at_589_nm_per_μm": 0, "efficiency_of_an_ideal_solar_cell_0.5_μm_thick_by_direct_absorption_percent": 2.1}, "ground_state": {"method": "r²SCAN+U", "program": "dft", "energy_above_hull_meV_per_atom": 56, "magnetic_order": "ferromagnetic", "kind_of_order_is_decided_in_this_method": false}, "notes_on_the_results": {"notes": ["Every transition is moved down by 0.02 eV, which makes the least direct gap 3.09 eV, as in HSE06. The band gap in HSE06 is 2.81 eV, and without a phonon or the flip of a spin nothing is absorbed between the two.", "The transition across r²SCAN+U's least direct gap, at Γ, is weak: its Kane energy 2|p|²/m is 0.14 eV, as a mean over polarisations (0.22 across c and 0.00 along c). That is summed over the 2 transitions within about 0.03 eV of the lowest. The first transition at that point whose mean Kane energy is 1 eV or more lies 1.07 eV higher.", "Some polarisation reaches 1 per μm at 3.19 eV, and at 3.31 eV all of them do, a spread of 0.12 eV. By axis, it is first reached at 3.19 eV across c and 3.31 eV along c. In between, the strongest absorption falls back to 2.0 per μm, at 3.30 eV.", "Up to 10 eV, the mean ε₂, smoothed by 0.1 eV, has peaks of 1.2 at 4.9 eV, 3.0 at 7.0 eV and 3.2 at 8.8 eV.", "Sunlight (AM1.5G) offers 3.0 mA/cm² above the band gap of 2.81 eV, of which a film 500 nm thick on a mirror, with no reflection at its front, absorbs 0.9 by direct transitions. With only the radiative loss of a perfect absorber with that gap, a film's efficiency would be 2.1%.", "The remaining notes are on the crystal's structure and ground state.", "The magnetic order is undecided, since the lowest states are too close to rank with confidence.", "The gap depends on the order: in r²SCAN+U and on the same k-points, another state, with opposed spins and no net moment, has a gap that is 0.17 eV wider."]}, "run_times": {"this_property": ["HSE06 single point with band energies (18 atoms, 3×3×3 k-mesh, bands at 4 k-points, spin-polarised): 59 s on 16 vCPUs (Intel Xeon).", "PBEsol+U single point (18 atoms, 12 k-points, spin-polarised): 7 s on 4 vCPUs (Intel Xeon).", "HSE06 single point (18 atoms, 3×3×3 k-mesh, spin-polarised): 29 s on 16 vCPUs (Intel Xeon).", "r²SCAN+U single point with independent-particle optics (18 atoms, 150 k-points, 75-point k-mesh for the optics, 167 bands, k·p interpolation between the k-points, spin-polarised): 50 s on 16 vCPUs (Intel Xeon).", "r²SCAN+U single point with independent-particle optics (18 atoms, 150 k-points, 1 k-point for the optics, 52 empty bands, spin-polarised): 11 s on 16 vCPUs (AMD EPYC).", "Together these used 40 vCPU-minutes."]}}